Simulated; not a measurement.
{"formula": "C2H12F5N6Sb", "space_group": "C2/m", "property": "Bader charges", "method": {"name": "r²SCAN+rVV10, with Bader's analysis of the density", "program": "our DFT code", "known_error": "In our tests on over 100 crystals, our DFT code's and VASP's mean charges of an element differed by 0.01 e in the median, and by about 0.3 e at most, in perchlorates, where our DFT code's match a calculation with all the electrons."}, "notes": ["A Bader charge is not an oxidation state: in a salt it's usually smaller, and in an alloy it also counts how the atoms share the space.", "Our own script averages the atoms' charges, and gives any maximum of the density on a bond between two like atoms of a non-metal or metalloid to those atoms.", "The values leave out spin–orbit coupling.", "The remaining notes are on the crystal's structure and ground state.", "In a crystal of molecules, the gap in r²SCAN+rVV10 was typically 35 to 45% narrower than by G₀W₀ in our tests."], "values": {"mean_charges_e": {"Sb": 2.19, "C": 1.85, "N": -1.33, "H": 0.5, "F": -0.79}, "mean_basin_volumes_Å3": {"Sb": 20.1, "C": 4.3, "N": 17.3, "H": 2.6, "F": 15.3}}, "structure": {"cell": {"a": 15.875, "b": 8.418, "c": 9.466, "beta": 124.34}, "sites": [["Sb", "4i", 0.1542, 0, 0.1245], ["C", "4i", 0.1858, 0, 0.6452], ["C", "4i", 0.4905, 0, 0.1966], ["N", "4i", 0.2141, 0, 0.8078], ["N", "4i", 0.4209, 0, 0.7875], ["N", "8j", 0.0537, 0.3626, 0.8119], ["N", "8j", 0.171, 0.1372, 0.5647], ["H", "8j", 0.0177, 0.2615, 0.8068], ["H", "8j", 0.1127, 0.3947, 0.2226], ["H", "8j", 0.1219, 0.3586, 0.8257], ["H", "8j", 0.155, 0.1394, 0.4445], ["H", "8j", 0.1876, 0.2403, 0.6302], ["H", "8j", 0.2339, 0.1045, 0.872], ["F", "4i", 0.2627, 0, 0.3677], ["F", "8j", 0.1017, 0.1714, 0.2174], ["F", "8j", 0.2543, 0.1686, 0.1347]], "relaxed_in": "r²SCAN+rVV10", "starting_structure": "a measured one from the Crystallography Open Database"}, "ground_state": {"method": "r²SCAN+rVV10", "program": "our DFT code", "energy_above_hull_meV_per_atom": 7, "magnetic_order": "none"}, "notes_on_the_results": {"notes": ["The basins leave out 8% of the cell, where the density is under 0.001 electrons per bohr³.", "The remaining notes are on the crystal's structure and ground state.", "Its volume ends 7% smaller than in the measured structure from which it began. The calculation leaves out thermal and zero-point expansion."]}, "run_times": {"this_property": ["Our DFT code, r²SCAN+rVV10 single point with Bader charges (52 atoms, 72 k-points): 27 s on 16 vCPUs (AMD EPYC)."]}}